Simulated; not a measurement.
{"title": "H₂O breaking the last Ge–Si back bond of (*Si)GeCl₃, on Si(111), with one H on each top Si atom", "sort": "cleavage of the last back bond", "process": "chemical etching, by neutral molecules or atoms in a vacuum, with no ions, light or solvent", "equation": "(*Si)GeCl₃ + H₂O(g) → *SiH + GeCl₃(OH)(g)", "notation": "A star marks an atom that is bound to the rest of the solid, a dot a dangling bond, and (g) one molecule or atom in the gas.", "surface": "Si(111), with one H on each top Si atom. In place of one H, a further Ge atom with Cl, Cl and Cl was bound to the surface.", "molecules": ["H₂O, water"], "series": [{"series": "A molecule breaks one of a surface atom's bonds (the proton's relay: none; the surface: Si(111), with one H on each top Si atom; the site: 1; the bond: to *Si (a back bond); the atom's end groups: Cl₃; the atom's bonds to the solid: 1; the added atom: Ge)", "what_changes": "the etchant", "here": "H₂O"}, {"series": "A molecule breaks one of a surface atom's bonds (the etchant: H₂O; the proton's relay: none; the surface: Si(111), with one H on each top Si atom; the site: 1; the bond: to *Si (a back bond); the atom's bonds to the solid: 1; the added atom: Ge)", "what_changes": "the atom's end groups", "here": "Cl₃"}], "method": {"slab": "The slab was cut from the bulk crystal, with 3 bilayers and an H-capped back. The lowest bilayer and its H are held. For this record DFT relaxed all but the 27 held atoms of the slab's 75 (GeSi₅₄H₁₇Cl₃), in a periodic cell of 11.53 by 11.53 Å at 120° (1.15 nm²) that is 27.5 Å high. The cell's sides and the held atoms' places were set beforehand, with our DFT code, another plane-wave PAW code.", "dft": "Plane-wave PAW DFT in VASP 6.6.1, with a cutoff of 500 eV, a 2×2 mesh of k-points shifted from Γ by 0.5 and 0.5 of a step, Gaussian smearing of 0.01 eV and a dipole correction. Each gas is one molecule in a box, at the same cutoff. The PAW datasets are VASP's Cl_h, Ge_d, H_GW, O_GW_new and Si, whose projectors are applied in real space on slabs. Structures were converged on r²SCAN+rVV10's own forces, to 0.03 eV/Å unless a doubt says otherwise, by our optimiser, in which a learned potential only chooses the next point. Each energy is then a single point from a fresh start, with its total moment held at a whole number. Where a closed shell on a slab had orbitals that polarise easily, or a narrow gap, a start with opposed moments was tried too, and a triplet if that won, if the gap was narrow or, in r²SCAN+rVV10, if one atom had filled and empty levels close together. A molecule with a small gap was tried at other total moments. Other methods began from r²SCAN+rVV10's moments, and on a slab kept an open shell's total. The lowest state is given, and that search can miss a lower one. The values in HSE06-D3(BJ), rev-vdW-DF2 and RPBE are such single points on r²SCAN+rVV10's structures, and not those methods' own minima or saddles. RPBE has no dispersion term, so can put a state that dispersion binds, as it does a large adsorbed molecule, far too high. Short launches in RPBE start each run, seed its spins, and print the charges of r²SCAN+rVV10's orbitals, which they then hold still. Their energies and forces, of which VASP can warn, aren't used. HSE06's exact exchange is on VASP's coarser grid (PRECFOCK = Fast), which by an estimate puts about 1% of such cases off by 0.02 to 0.05 eV, or over 10% of a small value.", "search": "Paths were searched with the potential PET-MAD (PET-MAD-S 1.6, learned from r²SCAN without spin), with D3(BJ) added. From 1 choice of reacting atoms it relaxed 112 poses with the bonds half made, tried to climb from 16 of them to saddles, and drove the bonds from 10 other starts, and found 5 paths, repeats included. 5 of the lowest paths were then tried in DFT. The record gives one that runs downhill from the gas if there is one, and otherwise the lowest, preferring those without side reactions. Each saddle has a negative curvature in DFT, and was followed down on both sides. A lower path, or another reaction altogether, may exist. Any barrier between the gas and the path's start wasn't searched for in DFT. Beside those counts, a second search from 36 new starts, with another learned potential, offered DFT two further paths. The path that is given came from it. The lowest product was also sought by a second search, from new starts.", "clusters": "A value “on a cluster” is the slab's in HSE06-D3(BJ), plus the named method's less HSE06-D3(BJ)'s on H11Cl3GeOSi4, which is cut from each structure around the reacting atoms, with H on its 9 cut bonds. A gas is its own cluster. Those runs are PySCF's, all-electron and scalar-relativistic (X2C), with density fitting and no counterpoise correction. The functionals are in x2c-TZVPPall with added diffuse functions, and the VV10 and rVV10 terms are evaluated on densities that were converged without them. CCSD(T) is on restricted Hartree–Fock orbitals in x2c-TZVPPall, with a frozen core, and without the empty natural orbitals that MP2 and HSE06 hardly fill. MP2 adds those orbitals and the step to x2c-QZVPPall with diffuse functions, without extrapolating. Whatever the cluster leaves out, such as most of a molecule's binding by dispersion, stays the hybrid's. As a test of the cut, the change from r²SCAN+rVV10 to HSE06-D3(BJ) in the barrier differs by 0.02 eV between cluster and slab, or 1% of that value. In six steps of deposition, ωB97M-V's values on a cluster lay a mean 0.07 eV (6%) from its values on the whole slab in our DFT code, mostly binding more, and 0.19 eV (25%) for one adsorption.", "zero_point_terms": "They are harmonic, from the vibrations of 11 atoms at and around the reacting bonds, with all the others held. DFT's are from central differences of 0.03 Å, which soften the turning of an X–H, so that a free H₂'s or HF's reads up to about 200i cm⁻¹. "}, "known_errors": ["Where 17 saddles from the same search were set against experiments, mostly for small molecules on silicon and metals, r²SCAN+rVV10's energy from the gas was off by 0.38 eV on average (70% of their mean size), and too low in 16. Against seven measured activation energies of eliminations from silanes, halodisilanes and germanes in the gas, r²SCAN+rVV10 with zero-point terms was off by 0.18 eV on average (8%), and missed our mark on the changes between like reactions (0.28 eV off, or about 100% of their mean size). On those molecules ωB97M-V (7%) and CCSD(T) (5%) met our marks. The highest step of one atom's removal didn't predict the measured activation energies of eight whole etches of Si and SiO₂, and missed our mark. Three of those, all by halogens or their atoms, had a stage for which no path to a stable product was found, and the other five were off by 0.8 eV on average (about 80%). These checks, and any counts of repeated searches, are from calculations in our DFT code, another code. The quickest 26 of 28 steps that were searched afresh in both codes had the same sort of outcome, though in one a search found only a part of the path. Their r²SCAN+rVV10 barriers and other energies differed by a mean 0.018 eV (under 2%), and by at most 0.05 eV but for two reaction energies (0.13 and 0.28 eV), whose searches probably found different products. The other 2 weren't compared.", "In a random 44 steps with a whole barrier, a harder search from another seed moved that by a mean 0.04 eV (3%), and lowered no highest saddle by over 0.05 eV, but in two it found only a barrier 0.3 or 0.5 eV (5 or 48%) higher. Of eight with a partial or stray path, it lowered one by 1.05 eV (75% of those barriers' mean). Of 11 with no barrier, it gave a saddle in one. ", "Energies are electronic ones, extrapolated to no smearing, with no zero-point, thermal or entropy terms and no spin–orbit coupling. They hold for this slab and coverage, and the slab's size wasn't varied for this case."], "reacting_bonds": {"mechanism_searched": "The reacting Ge atom gains OH, and the Si atom from which it parts gains H.", "site_and_mechanism": "directly", "bonds_to_form": ["Ge72–O76", "Si46–H77"], "bonds_to_break": ["O76–H77", "Ge72–Si46"]}, "outcome": "One saddle was found on the path.", "values": [{"quantity": "barrier", "definition": "The energy of the saddle less that of the adsorbed complex. The path itself starts 0.04 eV above the latter, and no barrier between those two was calculated.", "eV": {"r²SCAN+rVV10": 2.4, "CCSD(T) on a cluster": 2.76, "HSE06-D3(BJ)": 2.55, "rev-vdW-DF2": 2.31, "RPBE": 2.26, "ωB97M-V on a cluster": 2.69}, "agreement": "The slab's 3 methods with dispersion span 0.24 eV, or 10% of r²SCAN+rVV10's value.", "zero_point_term_to_add_eV": {"r²SCAN+rVV10": -0.12}}, {"quantity": "saddle's energy from the gas", "definition": "The energy of the saddle less that of the reactants apart. It's negative where the saddle lies below the gas's level.", "eV": {"r²SCAN+rVV10": 2.13, "CCSD(T) on a cluster": 2.55, "HSE06-D3(BJ)": 2.32, "rev-vdW-DF2": 2.08, "RPBE": 2.28, "ωB97M-V on a cluster": 2.47}, "agreement": "The slab's 3 methods with dispersion agree on the sign, and span 0.24 eV, or 11% of r²SCAN+rVV10's value. RPBE, without dispersion, has the same sign as r²SCAN+rVV10.", "zero_point_term_to_add_eV": {"r²SCAN+rVV10": -0.07}}, {"quantity": "reverse barrier", "definition": "The energy of the saddle less that of the path's end.", "eV": {"r²SCAN+rVV10": 1.93, "CCSD(T) on a cluster": 2.3, "HSE06-D3(BJ)": 1.91, "rev-vdW-DF2": 1.76, "RPBE": 2.12, "ωB97M-V on a cluster": 2.22}, "agreement": "The slab's 3 methods with dispersion span 0.17 eV, or 9% of r²SCAN+rVV10's value.", "zero_point_term_to_add_eV": {"r²SCAN+rVV10": -0.05}}, {"quantity": "adsorption energy", "definition": "The energy of the adsorbed complex less that of the reactants apart. It's negative where the gas binds, before it reacts. Only places near the reacting sites were searched.", "eV": {"r²SCAN+rVV10": -0.26, "CCSD(T) on a cluster": -0.2, "HSE06-D3(BJ)": -0.23, "rev-vdW-DF2": -0.24, "RPBE": 0.02, "ωB97M-V on a cluster": -0.23}, "agreement": "The slab's 3 methods with dispersion agree on the sign, and span 0.03 eV, or 12% of r²SCAN+rVV10's value.", "zero_point_term_to_add_eV": {"r²SCAN+rVV10": 0.04}}, {"quantity": "reaction energy", "definition": "The energy of the products apart less that of the reactants apart. It's negative where the step releases energy. The surface after was relaxed from this path's end, and may not be in its lowest form.", "eV": {"r²SCAN+rVV10": 0.5, "CCSD(T) on a cluster": 0.63, "HSE06-D3(BJ)": 0.83, "rev-vdW-DF2": 0.64, "RPBE": 0.02, "ωB97M-V on a cluster": 0.64}, "agreement": "The slab's 3 methods with dispersion agree on the sign, and span 0.33 eV, or 66% of r²SCAN+rVV10's value.", "zero_point_term_to_add_eV": {"r²SCAN+rVV10": -0.02}}, {"quantity": "reaction energy before anything leaves", "definition": "The energy of the path's end less that of the reactants apart.", "eV": {"r²SCAN+rVV10": 0.2, "CCSD(T) on a cluster": 0.26, "HSE06-D3(BJ)": 0.4, "rev-vdW-DF2": 0.32, "RPBE": 0.16, "ωB97M-V on a cluster": 0.25}, "agreement": "The slab's 3 methods with dispersion agree on the sign, and span 0.20 eV, or 100% of r²SCAN+rVV10's value. RPBE, without dispersion, has the same sign as r²SCAN+rVV10.", "zero_point_term_to_add_eV": {"r²SCAN+rVV10": -0.02}}, {"quantity": "desorption energy of what leaves", "definition": "The energy of the products apart less that of the path's end. It includes the surface's relaxation afterwards, and no barrier to it was searched for.", "eV": {"r²SCAN+rVV10": 0.3, "CCSD(T) on a cluster": 0.37, "HSE06-D3(BJ)": 0.42, "rev-vdW-DF2": 0.32, "RPBE": -0.14, "ωB97M-V on a cluster": 0.39}, "agreement": "The slab's 3 methods with dispersion agree on the sign, and span 0.12 eV, or 40% of r²SCAN+rVV10's value. RPBE, without dispersion, has the opposite sign to r²SCAN+rVV10.", "zero_point_term_to_add_eV": {"r²SCAN+rVV10": 0.0}}], "rate_constants": {"about": "log₁₀ of rates in s⁻¹ over one saddle at one site, by harmonic transition-state theory. Each takes its method's energies, and r²SCAN+rVV10's quantum vibrations of the atoms that the zero-point terms cover, with those under 50 cm⁻¹ raised to that. The spread is that of the methods with dispersion. It isn't the whole error, since tunnelling, other paths, anharmonic motion and the other atoms' entropy are left out. None is given where a barrier is too low for the theory, or from a molecule that the method binds by under 3kT. They haven't been checked against measurements, and aren't rates of growth or etching.", "tables": [{"of": "From the gas over the saddle. It's for a free site and an ideal gas at 1 Torr, and holds while adsorbed molecules mostly desorb again. None is given where they would mostly fill the site.", "rates": [{"celsius": 25, "log10_per_second": {"r²SCAN+rVV10": -31.9, "CCSD(T) on a cluster": -39.1, "HSE06-D3(BJ)": -35.1, "rev-vdW-DF2": -31.0, "RPBE": -34.5, "ωB97M-V on a cluster": -37.6}, "spread_in_decades": 8.1}, {"celsius": 250, "log10_per_second": {"r²SCAN+rVV10": -17.1, "CCSD(T) on a cluster": -21.1, "HSE06-D3(BJ)": -18.9, "rev-vdW-DF2": -16.5, "RPBE": -18.5, "ωB97M-V on a cluster": -20.3}, "spread_in_decades": 4.6}, {"celsius": 600, "log10_per_second": {"r²SCAN+rVV10": -9.0, "CCSD(T) on a cluster": -11.4, "HSE06-D3(BJ)": -10.1, "rev-vdW-DF2": -8.7, "RPBE": -9.8, "ωB97M-V on a cluster": -10.9}, "spread_in_decades": 2.7}]}, {"of": "From the adsorbed complex over the saddle. The molecule can desorb instead, so this doesn't rank gases by how readily they react.", "rates": [{"celsius": 25, "log10_per_second": {"r²SCAN+rVV10": -27.0, "CCSD(T) on a cluster": -33.1, "HSE06-D3(BJ)": -29.6, "rev-vdW-DF2": -25.6, "RPBE": null, "ωB97M-V on a cluster": -32.0}, "spread_in_decades": 7.5}, {"celsius": 250, "log10_per_second": {"r²SCAN+rVV10": -10.7, "CCSD(T) on a cluster": -14.1, "HSE06-D3(BJ)": -12.2, "rev-vdW-DF2": -9.9, "RPBE": null, "ωB97M-V on a cluster": -13.5}, "spread_in_decades": 4.2}]}, {"of": "Backwards from the path's end over the saddle. The molecule can desorb instead, so this doesn't rank gases by how readily they react.", "rates": [{"celsius": 25, "log10_per_second": {"r²SCAN+rVV10": -19.3, "CCSD(T) on a cluster": -25.5, "HSE06-D3(BJ)": -19.0, "rev-vdW-DF2": -16.3, "RPBE": null, "ωB97M-V on a cluster": -24.2}, "spread_in_decades": 9.2}, {"celsius": 250, "log10_per_second": {"r²SCAN+rVV10": -5.7, "CCSD(T) on a cluster": -9.2, "HSE06-D3(BJ)": -5.5, "rev-vdW-DF2": -3.9, "RPBE": null, "ωB97M-V on a cluster": -8.4}, "spread_in_decades": 5.3}, {"celsius": 600, "log10_per_second": {"r²SCAN+rVV10": 1.6, "CCSD(T) on a cluster": -0.5, "HSE06-D3(BJ)": 1.7, "rev-vdW-DF2": 2.7, "RPBE": null, "ωB97M-V on a cluster": 0.0}, "spread_in_decades": 3.2}]}]}, "notes": ["A separate search over sites and conformers found no product of this equation alone that lies more than 0.05 eV below this path's."], "states": {"about": "All of these are r²SCAN+rVV10's, unless a key names another method. An atom's number is its place in the cell, and a bonded neighbour is any atom within about 1.3 times the sum of the covalent radii, which at a saddle can be a mere contact. Energies count from the surface before the step, with any arriving gas far away. An imaginary wavenumber is from DFT's curvature along a direction that the optimiser's model gave, so its size is roughly a lower limit. Stiff vibrations are the harmonic ones above 1300 cm⁻¹, of the atoms around the reacting bonds alone. A slab's gap and edges are those of the whole thin slab at its k-points, surface states and underside included, so they aren't the material's own. Those points omit Γ, so they can overstate even the slab's gap, and serve only to compare states. Where a molecule has no bound empty level, its LUMO is a state of its box. The dipole is the whole cell's, and is positive where its positive end is on top. Bader's charges are left out where their basins were doubtful, and on a slab with covalent bonds between like atoms, where their signs can mislead. Hirshfeld's are on another scale, and are usually several times smaller. ", "in_order": [{"state": "the surface before the step", "is": "a minimum", "lengths_Å": {"Ge72–Si46": 2.4}, "bonded_neighbours_Å": {"Si46": "Si45 2.35, Si43 2.35, Si37 2.35, Ge72 2.40", "Ge72": "Cl73 2.16, Cl75 2.16, Cl74 2.16, Si46 2.40"}, "hirshfeld_charges_e": {"Si46": 0.01, "Ge72": 0.3}, "gap_eV": {"r²SCAN+rVV10": 1.43, "HSE06-D3(BJ)": 1.85}, "band_edges_from_the_vacuum_eV": {"r²SCAN+rVV10": {"highest_filled": -5.73, "lowest_empty": -4.3}, "HSE06-D3(BJ)": {"highest_filled": -5.97, "lowest_empty": -4.12}}, "dipole_e_Å": -0.42}, {"state": "the arriving gas", "is": "a molecule of H₂O", "lengths_Å": {"O76–H77": 0.96}, "stiff_vibrations_per_cm": [1629, 3778, 3882], "bonded_neighbours_Å": {"O76": "H77 0.96, H78 0.96", "H77": "O76 0.96"}, "hirshfeld_charges_e": {"O76": -0.31, "H77": 0.15}, "homo_lumo_gap_eV": {"r²SCAN+rVV10": 7.19, "HSE06-D3(BJ)": 7.95}}, {"state": "the adsorbed complex", "is": "a minimum off the path, the lowest that was found with the gas whole, which may lie at another site", "energy_eV": -0.26, "lengths_Å": {"O76–H77": 0.97, "H77–Cl74": 2.58, "H77–H67": 2.26}, "stiff_vibrations_per_cm": [1638, 3734, 3833], "bonded_neighbours_Å": {"H67": "Si50 1.48", "Cl74": "Ge72 2.17", "O76": "H78 0.96, H77 0.97", "H77": "O76 0.97"}, "hirshfeld_charges_e": {"H67": -0.07, "Cl74": -0.1, "O76": -0.29, "H77": 0.11}, "gap_eV": {"r²SCAN+rVV10": 1.43, "HSE06-D3(BJ)": 1.85}, "dipole_e_Å": -0.32}, {"state": "the path's start", "is": "a minimum", "energy_eV": -0.23, "lengths_Å": {"Ge72–O76": 4.21, "Si46–H77": 5.7, "O76–H77": 0.96, "Ge72–Si46": 2.42}}, {"state": "the saddle", "is": "a saddle", "energy_eV": 2.13, "lengths_Å": {"Ge72–O76": 1.91, "Si46–H77": 1.91, "O76–H77": 1.13, "Ge72–Si46": 3.34}, "angles_deg": {"H77–O76–Ge72": 88, "Si46–Ge72–O76": 64, "O76–H77–Si46": 168, "Ge72–Si46–H77": 38}, "imaginary_wavenumber_per_cm": 840, "stiff_vibrations_per_cm": [1526, 3560], "bonded_neighbours_Å": {"Si46": "Si43 2.35, Si37 2.35, Si45 2.35", "Ge72": "O76 1.91, Cl75 2.13, Cl74 2.13, Cl73 2.14", "O76": "H78 0.98, H77 1.13, Ge72 1.91", "H77": "O76 1.13"}, "hirshfeld_charges_e": {"Si46": -0.06, "Ge72": 0.44, "O76": -0.16, "H77": 0.05}, "gap_eV": {"r²SCAN+rVV10": 1.03, "HSE06-D3(BJ)": 1.55}, "dipole_e_Å": 0.07}, {"state": "the path's end", "is": "a minimum", "energy_eV": 0.2, "lengths_Å": {"Ge72–O76": 1.75, "Si46–H77": 1.49, "O76–H77": 3.17, "Ge72–Si46": 4.51}, "stiff_vibrations_per_cm": [2182, 3672], "bonded_neighbours_Å": {"Si46": "H77 1.49, Si43 2.34, Si37 2.34, Si45 2.34", "Ge72": "O76 1.75, Cl73 2.12, Cl75 2.12, Cl74 2.13", "O76": "H78 0.97, Ge72 1.75", "H77": "Si46 1.49"}, "hirshfeld_charges_e": {"Si46": 0.06, "Ge72": 0.47, "O76": -0.28, "H77": -0.08}, "gap_eV": {"r²SCAN+rVV10": 1.43, "HSE06-D3(BJ)": 1.85}, "dipole_e_Å": -0.17}, {"state": "the surface after the step", "is": "a minimum", "lengths_Å": {"Si46–H77": 1.5}, "stiff_vibrations_per_cm": [2145], "bonded_neighbours_Å": {"Si46": "H77 1.50, Si37 2.35, Si45 2.35, Si43 2.35", "H77": "Si46 1.50"}, "hirshfeld_charges_e": {"Si46": 0.06, "H77": -0.07}, "gap_eV": {"r²SCAN+rVV10": 1.43, "HSE06-D3(BJ)": 1.85}, "band_edges_from_the_vacuum_eV": {"r²SCAN+rVV10": {"highest_filled": -5.05, "lowest_empty": -3.62}, "HSE06-D3(BJ)": {"highest_filled": -5.27, "lowest_empty": -3.42}}, "dipole_e_Å": 0.0}, {"state": "the leaving gas", "is": "a molecule of GeHOCl₃", "lengths_Å": {"Ge72–O76": 1.75}, "stiff_vibrations_per_cm": [3792], "bonded_neighbours_Å": {"Ge72": "O76 1.75, Cl75 2.11, Cl74 2.12, Cl73 2.12", "O76": "H78 0.96, Ge72 1.75"}, "hirshfeld_charges_e": {"Ge72": 0.46, "O76": -0.3}, "homo_lumo_gap_eV": {"r²SCAN+rVV10": 5.65, "HSE06-D3(BJ)": 6.72}}]}, "structures": {"about": "Positions in Å of the reacting groups and the atoms that hold them, with the vacuum along +z. The minima and saddles are r²SCAN+rVV10's. The slab is periodic in its plane, so two bonded atoms may be printed a cell apart.", "the path's start": "Si37 5.79 5.56 13.80; Si43 1.89 5.56 13.79; Si45 3.84 2.18 13.79; Si46 3.84 4.43 14.48; Ge72 3.84 4.41 16.90; Cl73 3.86 2.45 17.80; Cl74 5.51 5.44 17.80; Cl75 2.10 5.35 17.81; O76 0.17 2.48 17.62; H77 0.45 1.78 18.22; H78 0.72 3.24 17.86", "the saddle": "Si37 5.75 5.54 13.84; Si43 1.95 5.54 13.76; Si45 3.86 2.25 13.76; Si46 3.84 4.43 14.64; Ge72 3.98 4.42 17.98; Cl73 3.44 3.96 20.00; Cl74 5.85 3.44 17.75; Cl75 3.93 6.55 17.89; O76 2.44 3.59 17.20; H77 2.89 3.80 16.17; H78 2.32 2.64 17.36", "the path's end": "Si37 5.77 5.55 13.76; Si43 1.92 5.55 13.77; Si45 3.85 2.22 13.77; Si46 3.84 4.44 14.51; Ge72 2.76 3.82 18.84; Cl73 2.18 3.50 20.85; Cl74 4.62 2.84 18.47; Cl75 2.94 5.90 18.52; O76 1.53 3.20 17.77; H77 3.86 4.45 16.00; H78 1.86 2.45 17.24"}, "run_times": ["relaxations with the learned potential PET-MAD and D3(BJ) (75 atoms): 40 s on 8 vCPUs (AMD EPYC).", "search for the step's paths with the learned potential PET-MAD and D3(BJ) (78 atoms): 2,218 s on 16 vCPUs (AMD EPYC).", "starts for a second search with the learned potential PET-MAD and D3(BJ) (78 atoms): 132 s on 8 vCPUs (Intel Xeon).", "searches for saddles and their ends with a learned potential, and not DFT (78 atoms): 43 s on one shared H100.", "single points on a second search's paths with the learned potential PET-MAD and D3(BJ) (78 atoms): 97 s on 4 vCPUs (AMD EPYC).", "search for the lowest product with the learned potential PET-MAD and D3(BJ) (78 atoms): 124 s on 16 vCPUs (AMD EPYC).", "first guesses at the step's saddles with the learned potential PET-MAD and D3(BJ) (78 atoms): 221 s on 16 vCPUs (AMD EPYC).", "relaxations with a learned potential, and not DFT (72 atoms): 18 s on one shared H100.", "checks of the proposed structures with the learned potential PET-MAD and D3(BJ) (78 atoms): 33 s on 8 vCPUs (AMD EPYC).", "single points of a molecule or a capped cluster in HSE06-D3(BJ), ωB97M-V, r²SCAN+rVV10, in a triple-zeta basis, in PySCF, 7 runs (3 to 20 atoms): 12 to 217 s each on 8 vCPUs (AMD EPYC).", "CCSD(T) of a molecule or a capped cluster in a triple-zeta basis, with MP2 in a quadruple-zeta one, in PySCF, 4 runs (17 to 20 atoms): 771 to 1,890 s each on 16 vCPUs (AMD EPYC).", "CCSD(T) of a molecule or a capped cluster in a triple-zeta basis, with MP2 in a quadruple-zeta one, in PySCF, 3 runs (3 to 14 atoms): 6 to 98 s each on 8 vCPUs (AMD EPYC)."]}